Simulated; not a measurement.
{"formula": "Ag2CuPt2O6", "space_group": "C2/m", "property": "orbital make-up of the electronic states", "method": {"name": "r²SCAN+U (U = 3 eV on Cu), with Löwdin's projections of the states", "program": "our DFT code", "known_error": "In our tests on eleven compounds of Cr to Ni, VASP's U, which acts on other orbitals than our DFT code's, gave the d states 1 to 9 points more of the valence edge, in one made the lowest empty state another band's, and moved the d states' centre up by up to 0.4 eV and the anion's p down by up to 0.6 in the five where those were compared, while another choice of orbitals often changes a share by 10 to 60% of itself."}, "notes": ["Our DFT code projects the states on free atoms' orbitals, made orthogonal by Löwdin's method, and our own script averages over energy, so counts and shares are approximate.", "A shell's centre is the mean energy of the middle 80% of its filled states, over all its element's atoms, and its marks are the means around their 10% and 90% points. Its count includes its share of the bonds, so a formally empty shell has one too.", "What a shell has below the lowest energy that is counted, as in the 2s bands of N, O and F, is left out, so its count can be short.", "Energies are from the valence-band top, and states are counted down to −12 eV. A shell may have gaps between its marks, so its centre is a mean and needn't be a level. Weight in a distant band can pull a mark far out, and the centre too.", "The U lowers the filled states of the shell that it acts on and raises the empty ones, so these figures depend on its size.", "The shares of the highest filled and the lowest empty state are means over any states that are degenerate with them. Those within 0.3 eV can differ, since a flatter band nearby can outweigh that state.", "The rest of the states lies in shells that aren't named, such as most elements' outer s, or in no orbital, as between the atoms. Most metals' empty p shells aren't projected on, so their neighbours' counts and shares take in part of that weight.", "These states are calculated without spin–orbit coupling, which would split Pt 5d.", "The remaining notes are on the crystal's structure and ground state.", "In our tests on ten oxides and oxychlorides of divalent Cu, the gap in r²SCAN with a U missed measured ones by 0.4 eV on average, and was from 1.0 too narrow to 0.4 too wide.", "r²SCAN+U can choose the wrong magnetic order, or give one to a crystal that really has none.", "Where Cu is beyond divalent, the gap and the moments can be false: r²SCAN with a U gave both to LaCuO₃, whose films are paramagnetic metals (Wang et al., arXiv:2504.07369, 2025)."], "caution": "The crystal's structure or ground state is in some doubt; see the notes after the results.", "structure": {"cell": {"a": 5.282, "b": 9.397, "c": 7.062, "beta": 118.5}, "sites": [["Ag", "4g", 0, 0.3217, 0], ["Cu", "2c", 0, 0, 0.5], ["Pt", "4h", 0, 0.3361, 0.5], ["O", "4i", 0.2324, 0, 0.3466], ["O", "8j", 0.275, 0.1743, 0.6639]], "relaxed_in": "r²SCAN+U (U = 3 eV on Cu)", "starting_structure": "a calculated one from the Alexandria database"}, "values": {"filled_shells": {"Ag 4d": {"electrons_per_atom": 9.7, "centre_eV": -3.07, "lower_mark_eV": -4.6, "upper_mark_eV": -1.8}, "Cu 3d": {"electrons_per_atom": 9.2, "centre_eV": -3.76, "lower_mark_eV": -6.1, "upper_mark_eV": -1.7}, "Pt 5d": {"electrons_per_atom": 7.6, "centre_eV": -3.91, "lower_mark_eV": -7.3, "upper_mark_eV": -0.9}, "O 2p": {"electrons_per_atom": 4.9, "centre_eV": -4.3, "lower_mark_eV": -7.2, "upper_mark_eV": -1.0}}, "shares_within_0.3_eV_of_the_valence_band_top_percent": {"O 2p": 42, "Ag 4d": 26, "Cu 3d": 14, "Pt 5d": 11, "the rest": 7}, "shares_within_0.3_eV_of_the_conduction_band_bottom_percent": {"Cu 3d": 40, "O 2p": 23, "Pt 5d": 17, "Ag 4d": 2, "the rest": 18}, "shares_of_the_highest_filled_state_percent": {"O 2p": 43, "Ag 4d": 28, "Pt 5d": 11, "Cu 3d": 11, "the rest": 7}, "shares_of_the_lowest_empty_state_percent": {"Pt 5d": 28, "Cu 3d": 24, "O 2p": 19, "Ag 4d": 2, "the rest": 26}}, "ground_state": {"method": "r²SCAN+U", "program": "our DFT code", "energy_above_hull_meV_per_atom": 12, "magnetic_order": "antiferromagnetic"}, "notes_on_the_results": {"notes": ["The remaining notes are on the crystal's structure and ground state.", "The crystal's relaxation moved far from the starting structure.", "The electrons with a U may settle in several states, and this is the lowest that a search found in this cell."]}, "run_times": {"this_property": ["Our DFT code, r²SCAN+U single point with density of states (22 atoms, 60 k-points, 693-point k-mesh for the density of states, spin-polarised): 2.0 min on 16 vCPUs (AMD EPYC)."]}}